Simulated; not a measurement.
{"formula": "In3PO4", "space_group": "P6_3", "property": "self-trapping of a carrier as a small polaron", "of": {"carrier": "hole"}, "method": {"name": "r²SCAN supercell at one k-point, searched from several distortions in PBEsol, with the carrier's self-interaction avoided by taking its energy from an orbital of the distorted, neutral cell and its forces from a run with a twentieth of it", "program": "VASP 6.6.1, with our DFT code for the permittivities", "known_error": "In 34 cases in oxides and halides, of which only three were free holes, it agreed with measurement on whether a carrier traps itself."}, "notes": ["A starting distortion around a single atom was calculated for In and O, and for no other element.", "The remaining notes are on the crystal's structure and ground state.", "The gap of an oxide of Zn, Cd, In or tetravalent Sn in r²SCAN is often half the real one."], "structure": {"cell": {"a": 8.324, "c": 4.835}, "sites": [["In", "6c", 0.0871, 0.351, 0], ["P", "2b", "1/3", "2/3", 0.5107], ["O", "2b", "1/3", "2/3", 0.1896], ["O", "6c", 0.1319, 0.5513, 0.6177]], "relaxed_in": "r²SCAN", "starting_structure": "a calculated one, made by putting other elements into a structure from the Materials Project or the Crystallography Open Database and relaxing it with the learned potential PET-OMat"}, "values": {"trapping_energy_eV": 0.0}, "ground_state": {"method": "r²SCAN", "program": "our DFT code", "energy_above_hull_meV_per_atom": 51, "magnetic_order": "none"}, "notes_on_the_results": {"notes": ["The supercell has 48 atoms, and its images lie 9.6 Å apart. In that cell, at one mean-value k-point, away from Γ, VASP relaxed six starting distortions with PBEsol, in which none bound the hole, and then the likeliest of them with r²SCAN. In r²SCAN, at that k-point, the undistorted cell's highest filled orbital is 79% on In and 21% on O, counting only what lies within spheres about the atoms.", "No self-trapped hole was found. From the likeliest starting structure it spread too far to count as localised in both functionals, even when the forces that it exerts on the atoms were artificially increased. So the trapping energy is given as 0. A large polaron, wider than the cell, isn't ruled out."]}, "run_times": {"this_property": ["Our DFT code, r²SCAN single point (16 atoms, 45 k-points): 10 s on 4 vCPUs (Intel Xeon).", "Our DFT code, r²SCAN DFPT Γ-point phonons, permittivity and Born charges with their ground state (16 atoms, 96 k-points, further k-points of its own for the field's response): 85 s on 16 vCPUs (AMD EPYC)."]}}